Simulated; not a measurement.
{"formula": "CaScAu4", "space_group": "P4/mmm", "property": "Bader charges", "method": {"name": "r²SCAN, with Bader's analysis of the density", "program": "our DFT code", "known_error": "In our tests on over 100 crystals, our DFT code's and VASP's mean charges of an element differed by 0.01 e in the median, and by about 0.3 e at most, in perchlorates, where our DFT code's match a calculation with all the electrons."}, "notes": ["A Bader charge is not an oxidation state: in a salt it's usually smaller, and in an alloy it also counts how the atoms share the space.", "Our own script averages the atoms' charges, and gives any maximum of the density on a bond between two like atoms of a non-metal or metalloid to those atoms.", "Electrons between the atoms, as in an electride, count as an atom's unless the density has a maximum there.", "The values leave out spin–orbit coupling."], "structure": {"cell": {"a": 3.627, "c": 8.978}, "sites": [["Ca", "1a", 0, 0, 0], ["Sc", "1d", 0.5, 0.5, 0.5], ["Au", "2g", 0, 0, 0.3424], ["Au", "2h", 0.5, 0.5, 0.1761]], "relaxed_in": "r²SCAN", "starting_structure": "a calculated one from the Alexandria database"}, "values": {"mean_charges_e": {"Ca": 1.38, "Sc": 1.71, "Au": -0.77}, "mean_basin_volumes_Å3": {"Ca": 12.2, "Sc": 10.6, "Au": 23.8}}, "ground_state": {"method": "r²SCAN", "program": "our DFT code", "energy_above_hull_meV_per_atom": 68, "magnetic_order": "none"}, "run_times": {"this_property": ["Our DFT code, r²SCAN single point with Bader charges (6 atoms, 726 k-points): 15 s on 4 vCPUs (AMD EPYC)."]}}